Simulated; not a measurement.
{"formula": "NiRuPt2", "space_group": "Pmmm", "property": "Mössbauer parameters", "of": {"nucleus": "99Ru"}, "method": {"name": "r²SCAN", "program": "dft", "known_error": "In our tests its isomer shifts missed 11 measured ones by 0.06 mm/s on average, of a range of 1.9."}, "notes": ["The parameters are for atoms at rest. Velocities are for the γ ray of 89.4 keV. The coupling is eQVzz, for the excited level's tabulated quadrupole moment Q of +231 mb (Stone, IAEA, INDC(NDS)-0833, 2021).", "The hyperfine field rests on the calculated magnetic order, leaves out its orbital and dipolar parts, which can be as large, and isn't given as a value. In our tests on two oxides, with parallel spins, it was 0.9 and 2.9 times the measured one.", "The isomer shift is against Ru metal, from the density at the nucleus by a straight line that is fitted to the measured shifts of 11 sites. Four of those are complex ions, which we calculated in salts of our own choice. We haven't compared this nucleus's calculated couplings with measured ones.", "Spin–orbit coupling is left out, which can move the gradients at and beside Pt. In our tests it moved some heavy elements' by next to nothing, and Bi's in Bi₂Se₃ by over half.", "The gradients are those of the magnetic state, whose order, uneven filling of the orbitals or slight distortion can give a site a gradient or an asymmetry that the structure's symmetry forbids.", "The remaining notes are on the crystal's structure and ground state.", "The magnetic orders were compared without spin–orbit coupling, which is strong on Ru, and can change which is lowest.", "r²SCAN can give a metal moments that are too large, or that the real one lacks, and can choose the wrong order."], "values": {"sites": {"Ru": {"isomer_shift_mm_per_s": -0.26, "quadrupole_coupling_mm_per_s": 0.15, "Vzz_1e21_V_per_m2": 1.98, "asymmetry": 0.11, "Vzz_axis": "along a (towards a neighbouring Ru)", "contact_hyperfine_field_T": null}}}, "structure": {"cell": {"a": 2.71, "b": 3.818, "c": 5.357}, "sites": [["Ni", "1a", 0, 0, 0], ["Ru", "1c", 0, 0, 0.5], ["Pt", "2t", 0.5, 0.5, 0.2476]], "relaxed_in": "r²SCAN", "starting_structure": "a calculated one from the Alexandria database"}, "ground_state": {"method": "r²SCAN", "program": "dft", "energy_above_hull_meV_per_atom": 83, "magnetic_order": "antiferromagnetic"}, "notes_on_the_results": {"notes": ["At Ru the calculation gives a contact hyperfine field of size 25.5 T.", "By Löwdin's projections, Ru's d orbitals hold 7.22 electrons, and dxy + dx²−y² − (dxz + dyz)/2 − dz² is +0.07, with z along the axis of Vzz. These counts move charge from anions to cations, so they compare only between sites with like neighbours, and to about 0.03 electron. A positive imbalance makes Vzz more positive, but uneven p orbitals, which aren't counted, often outweigh it."]}, "run_times": {"this_property": ["r²SCAN single point with electric field gradients, 2 runs (16 atoms, spin-polarised): 93 s (420 k-points) and 2.5 min (840 k-points) on 16 vCPUs (Intel Xeon).", "r²SCAN single point (16 atoms, 924 k-points, spin-polarised): 3.1 min on 16 vCPUs (Intel Xeon).", "Together these used 1.9 vCPU-hours."]}}